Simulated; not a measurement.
{"formula": "CaSb4Te7", "space_group": "P-3m1", "property": "Mössbauer parameters", "of": {"nucleus": "121Sb"}, "method": {"name": "r²SCAN+rVV10", "program": "dft", "known_error": "In our tests its isomer shifts missed 16 measured ones by 0.5 mm/s on average, and its quadrupole couplings missed 83 measured ones of various elements, three of them Sb's, by 10% in the median."}, "notes": ["The parameters are for atoms at rest. Velocities are for the γ ray of 37.13 keV. The coupling is eQVzz, for the ground level's tabulated quadrupole moment Q of −543 mb (Stone, IAEA, INDC(NDS)-0833, 2021). A site's number counts its element's sites in the structure's order.", "The isomer shift is against InSb, from the density at the nucleus by a straight line that is fitted to the measured shifts of 16 sites. In our tests that line put InSb itself at +0.47 mm/s, and not at zero. How well it ranks similar crystals hasn't been tested.", "Spin–orbit coupling is left out, which can move the gradients at and beside Sb and Te. In our tests it moved some heavy elements' by next to nothing, and Bi's in Bi₂Se₃ by over half.", "The remaining notes are on the crystal's structure and ground state.", "Without spin–orbit coupling, a narrow gap in r²SCAN+rVV10 of a compound of Sb, Te, Hg or Tl can be too wide as well as too narrow.", "With spin–orbit coupling a gap in r²SCAN+rVV10 is usually too narrow, so it needn't be nearer the real one than the gap without."], "structure": {"cell": {"a": 4.317, "c": 24.433}, "sites": [["Ca", "1a", 0, 0, 0], ["Sb", "2d", "1/3", "2/3", 0.1604], ["Sb", "2d", "1/3", "2/3", 0.4197], ["Te", "1b", 0, 0, 0.5], ["Te", "2c", 0, 0, 0.2282], ["Te", "2d", "1/3", "2/3", 0.6491], ["Te", "2d", "1/3", "2/3", 0.9218]], "relaxed_in": "r²SCAN+rVV10", "starting_structure": "a calculated one, made by putting other elements into a structure from the Materials Project or the Crystallography Open Database and relaxing it with the learned potential PET-OMat"}, "values": {"sites": {"Sb1": {"isomer_shift_mm_per_s": -6.67, "quadrupole_coupling_mm_per_s": -0.51, "Vzz_1e21_V_per_m2": 1.17, "asymmetry": 0, "Vzz_axis": "along c"}, "Sb2": {"isomer_shift_mm_per_s": -6.17, "quadrupole_coupling_mm_per_s": -0.16, "Vzz_1e21_V_per_m2": 0.36, "asymmetry": 0, "Vzz_axis": "along c"}}, "mean_isomer_shift_mm_per_s": -6.42}, "ground_state": {"method": "r²SCAN+rVV10", "program": "dft", "energy_above_hull_meV_per_atom": 21, "magnetic_order": "none"}, "notes_on_the_results": {"notes": ["By Löwdin's projections, Sb1's valence shell holds 1.94 s and 2.68 p electrons, of which the p orbital along the axis of Vzz holds 0.88 electrons, and the two across it 0.90 each on average; Sb2's valence shell holds 1.93 s and 2.75 p electrons, of which the p orbital along the axis of Vzz holds 0.91 electrons, and the two across it 0.92 each on average. These counts move charge from anions to cations, so they compare only between sites with like neighbours, and to about 0.03 electron. In our tests an imbalance of under 0.2 electron followed the gradient poorly. In a few test crystals an s electron was worth about −19 mm/s of shift, and a p electron +1."]}, "run_times": {"this_property": ["r²SCAN+rVV10 single point with electric field gradients (12 atoms, 144 k-points): 30 s on 4 vCPUs (AMD EPYC).", "r²SCAN+rVV10 single point (12 atoms, 144 k-points): 47 s on 4 vCPUs (AMD EPYC).", "Together these used 5.1 vCPU-minutes."]}}